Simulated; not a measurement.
{"formula": "V3Sb2", "space_group": "C2/m", "property": "Bader charges", "method": {"name": "r²SCAN, with Bader's analysis of the density", "program": "our DFT code", "known_error": "In our tests on over 100 crystals, our DFT code's and VASP's mean charges of an element differed by 0.01 e in the median, and by about 0.3 e at most, in perchlorates, where our DFT code's match a calculation with all the electrons."}, "notes": ["Sites are numbered by element in the order of the structure's list, and are given only where an element's atoms differ by 0.05 e or more.", "A Bader charge is not an oxidation state: in a salt it's usually smaller, and in an alloy it also counts how the atoms share the space.", "Our own script averages the atoms' charges, and gives any maximum of the density on a bond between two like atoms of a non-metal or metalloid to those atoms.", "Electrons between the atoms, as in an electride, count as an atom's unless the density has a maximum there.", "The values leave out spin–orbit coupling.", "The remaining notes are on the crystal's structure and ground state.", "A non-collinear magnetic order, of which none was calculated, may be lower.", "r²SCAN can give a metal moments that are too large, or that the real one lacks, and can choose the wrong order.", "r²SCAN's large moments on V made several metals' volumes over 5% too large in our tests."], "caution": "The crystal's structure or ground state is in some doubt; see the notes after the results.", "values": {"mean_charges_e": {"V": 0.62, "Sb": -0.92}, "charges_of_unlike_sites_e": {"V1": 0.56, "V2": 0.64, "Sb1": -0.77, "Sb2": -1.08}, "mean_basin_volumes_Å3": {"V": 12.5, "Sb": 28.1}}, "structure": {"cell": {"a": 9.501, "b": 5.849, "c": 7.317, "beta": 112.96}, "sites": [["V", "4i", 0.0916, 0, 0.3485], ["V", "8j", 0.1464, 0.2471, 0.6768], ["Sb", "4i", 0.1646, 0, 0.0071], ["Sb", "4i", 0.393, 0, 0.6665]], "relaxed_in": "r²SCAN", "starting_structure": "a calculated one from the Materials Project"}, "ground_state": {"method": "r²SCAN", "program": "our DFT code", "energy_above_hull_meV_per_atom": 36, "magnetic_order": "ferrimagnetic"}, "notes_on_the_results": {"notes": ["The remaining notes are on the crystal's structure and ground state.", "The crystal's relaxation began in space group R-3m with 10 atoms in the primitive cell, and didn't keep that symmetry.", "Learned potentials relaxed some other structures of this formula and put them higher, and DFT didn't calculate them, so one may still be lower."]}, "run_times": {"this_property": ["Our DFT code, r²SCAN single point with Bader charges (10 atoms, 486 k-points, spin-polarised): 49 s on 16 vCPUs (AMD EPYC)."]}}